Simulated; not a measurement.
{"formula": "Hf2MnIr", "space_group": "P4/mmm", "property": "relaxed structure and formation energy", "method": {"name": "r²SCAN", "program": "dft", "known_error": "On alloys and other crystals with few anions or none in our tests, it missed measured formation enthalpies by 0.05 eV per atom and volumes by 1.5% on average. Its competing phases and elements may have used any of our builds. Put on one zero, their energies agreed within 0.13 meV per atom in nine of ten, but about one magnetic run in fifty ended in another state."}, "notes": ["A learned potential took the relaxation's first steps, and DFT finished it. No distortion of lower symmetry was looked for, except any that an order of spins or orbitals brings, so the crystal may be unstable against one.", "The values with spin–orbit coupling rest on a further run, with no atom moved. All the others leave it out.", "In our tests the cohesive energies of 22 transition metals missed by 0.4 eV per atom on average, and a compound carries its elements' errors in proportion.", "The states at the Fermi level are averaged over about 0.1 eV.", "The formation energy is relative to hcp Hf, antiferromagnetic δ-Mn (lower in r²SCAN than its usual form) and fcc Ir."], "caution": "Some of these results are doubtful; see the notes after them.", "values": {"formation_energy_eV_per_atom": -0.594, "energy_above_hull_meV_per_atom": 57, "cohesive_energy_eV_per_atom": 6.36, "band_gap_eV": 0.0, "states_at_fermi_level_per_eV_per_atom": 0.23, "unenhanced_sommerfeld_coefficient_mJ_per_K2_per_mol_of_atoms": 0.53, "density_g_per_cm3": 15.31, "volume_Å3_per_atom": 16.38, "magnetic_order": "none", "formation_energy_with_spin_orbit_eV_per_atom": -0.603, "band_gap_with_spin_orbit_eV": 0.0, "states_at_fermi_level_with_spin_orbit_per_eV_per_atom": 0.21, "dimensions_of_bonding": 3, "is_polar": false, "nearest_neighbours_Å": {"Hf–Mn": 2.72, "Hf–Ir": 2.82}, "neighbours": {"Hf": "4 Mn at 2.72 Å, 4 Ir at 2.82 Å and 6 Hf (1 at 3.04, 4 at 3.20 and 1 at 3.37 Å)", "Mn": "8 Hf at 2.72 Å, 4 Mn at 3.20 Å and 2 Ir at 3.20 Å", "Ir": "8 Hf at 2.82 Å, 4 Ir at 3.20 Å and 2 Mn at 3.20 Å"}, "lowest_mixture_of_other_formulas": [{"formula": "Hf2Ir", "space_group": "Pnma", "share_of_atoms": 0.5, "formation_energy_eV_per_atom": -0.812, "structure_is_from": "OQMD"}, {"formula": "Hf2Mn3Ir", "space_group": "R-3m", "share_of_atoms": 0.5, "formation_energy_eV_per_atom": -0.49, "structure_is_from": "Alexandria"}], "energy_above_that_mixture_meV_per_atom": 57}, "structure": {"cell": {"a": 3.198, "c": 6.406}, "sites": [["Hf", "2g", 0, 0, 0.2373], ["Mn", "1c", 0.5, 0.5, 0], ["Ir", "1d", 0.5, 0.5, 0.5]], "relaxed_in": "r²SCAN", "before_relaxation": {"source": "a calculated one from the Open Quantum Materials Database", "space_group": "P4/mmm", "cell": {"a": 3.21, "c": 6.409}, "sites": [["Hf", "2g", 0, 0, 0.2378], ["Mn", "1c", 0.5, 0.5, 0], ["Ir", "1d", 0.5, 0.5, 0.5]]}}, "notes_on_the_results": {"notes": ["The hull is built from a list of measured and predicted phases of these elements, in the same method. Most of those were relaxed by a learned potential and then loosely by DFT, which in a few left the potential's cell as it was. Where a further search of such a phase's structure and magnetic order ended lower and lowers the hull, that result counts.", "Another structure of this formula, one from the Materials Project in space group Fm-3m, lies 17 meV per atom below the crystal. That structure has a formation energy of −0.611 eV per atom and 16.5 Å³ per atom, and is listed with 4 atoms in its primitive cell. On its own mesh of k-points, that structure's gap is zero in r²SCAN.", "Weak moments appear on a coarse mesh of k-points, but not on the finest. That is from parallel spins. Another start keeps up to 2.97 μB on an atom in its final run, but isn't counted as lower.", "It has no gap, as the valence and conduction bands overlap, by at least 0.69 eV.", "With spin–orbit coupling it has no gap, as the valence and conduction bands overlap by at least 0.62 eV. Without it there is none, as they overlap by at least 0.69 eV. The two overlaps come from different k-points, so a change in them needn't all be the coupling's."]}, "run_times": {"relaxation_and_ground_state": ["The learned potential PET-OMat, first guess at the structure, which DFT may not use (4 atoms): 9 s on 4 vCPUs (AMD EPYC).", "r²SCAN single point, 13 runs: from 6 s (4 atoms, 486 k-points, light settings) to 1.8 min (8 atoms, 256 k-points, spin-polarised, light settings) on 4 vCPUs (Intel Xeon), summing to 8.3 min.", "r²SCAN single point (16 atoms, 128 k-points, spin-polarised, light settings): 19 s on 16 vCPUs (AMD EPYC).", "r²SCAN relaxation, 3 runs (4 atoms, spin-polarised): from 27 s to 48 s (both of those: 512 k-points, 5 steps) on 4 vCPUs (Intel Xeon), summing to 1.8 min.", "r²SCAN relaxation, 3 runs (4 atoms, spin-polarised): from 26 s (3,150 k-points, 5 steps) to 35 s (3,072 k-points, 7 steps) on 16 vCPUs, summing to 96 s.", "r²SCAN single point, 3 runs (4 atoms, spin-polarised, light settings): from 25 s (432 k-points) to 71 s (512 k-points) on 4 vCPUs (Intel Xeon), summing to 2.0 min.", "r²SCAN single point with band energies, 3 runs (4 atoms, 648 k-points): from 7 s (bands at 34 k-points) to 13 s (bands at 306 k-points) on 4 vCPUs, summing to 32 s.", "r²SCAN single point with band energies (4 atoms, 648 k-points, bands at 933 k-points): 9 s on 16 vCPUs (AMD EPYC).", "r²SCAN single point with density of states (4 atoms, 2,250 k-points): 31 s on 4 vCPUs (Intel Xeon).", "r²SCAN+SOC single point with density of states (4 atoms, 2,250 k-points): 15 s on 16 vCPUs (AMD EPYC).", "r²SCAN+SOC single point with band energies (4 atoms, 2,250 k-points, bands at 12 k-points): 14 s on 16 vCPUs (AMD EPYC).", "Together these used 94 vCPU-minutes."]}}